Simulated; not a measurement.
{"formula": "BaFe(PO4)2", "space_group": "C2/m", "property": "magnetic ground state among collinear orders", "method": {"name": "r²SCAN+U (U = 2.5 eV on Fe)", "program": "dft", "known_error": "On oxides and halides with a U in our tests, it told rightly whether a magnet has a net moment or is an antiferromagnet in 158 of 184, missed measured ordered moments by 0.3 μB on average, and gave an order to 10 of 11 that really have none. Its competing phases and elements may have used any of our builds. Put on one zero, their energies agreed within 0.13 meV per atom in nine of ten, but about one magnetic run in fifty ended in another state."}, "notes": ["The moments are spins alone, and a site's is that within a sphere whose radius is about 0.4 of its atom's shortest bond.", "A label such as O2 counts that element's sites, in the structure's order.", "The polarisation is averaged over about 0.1 eV."], "caution": "Some of these results are doubtful; see the notes after them.", "structure": {"cell": {"a": 8.015, "b": 5.238, "c": 7.75, "beta": 95.85}, "sites": [["Ba", "2a", 0, 0, 0], ["Fe", "2c", 0, 0, 0.5], ["P", "4i", 0.3752, 0, 0.7008], ["O", "4i", 0.2374, 0, 0.5491], ["O", "4i", 0.3155, 0, 0.881], ["O", "8j", 0.0149, 0.2593, 0.3144]], "relaxed_in": "r²SCAN+U (U = 2.5 eV on Fe)", "starting_structure": "a calculated one, made by putting other elements into a structure from the Materials Project or the Crystallography Open Database and relaxing it with the learned potential PET-OMat"}, "values": {"magnetic_order": "ferromagnetic", "kind_of_order_is_decided_in_this_method": false, "net_moment_μB_per_formula_unit": 4.0, "magnetisation_T": 0.29, "site_moments_μB": {"Fe": 3.77, "O2": -0.06}, "spin_polarisation_at_fermi_level_percent": 92, "whole_band_gap_of_the_insulating_spin_eV": 2.49, "list_of_orders": [{"order": "parallel spins", "energy_meV_per_magnetic_atom": 0}, {"order": "spins opposed in none of the Fe–Fe pairs at 4.79 Å and all at 7.75 Å", "energy_meV_per_magnetic_atom": 2.6}, {"order": "spins opposed in 1/4 of the Fe–Fe pairs at 4.79 Å and none at 7.75 Å", "energy_meV_per_magnetic_atom": 26}, {"order": "spins opposed in half of the Fe–Fe pairs at 4.79 Å and all at 7.75 Å", "energy_meV_per_magnetic_atom": 70}, {"order": "spins opposed in all of the Fe–Fe pairs at 4.79 Å and none at 7.75 Å", "energy_meV_per_magnetic_atom": 86}]}, "ground_state": {"method": "r²SCAN+U", "program": "dft", "energy_above_hull_meV_per_atom": 57}, "notes_on_the_results": {"notes": ["By their coarse meshes of k-points, the list's energies can be several meV off.", "The magnetic order is undecided, since the lowest states are too close to rank with confidence. One of them has opposed spins and no net moment, and the values are for another.", "This is the lowest state found from eight collinear starts. The list's distances and energies, per Fe, are from rougher runs with fewer k-points, on the structure relaxed from parallel spins. With the full k-points, and relaxed only where that promised a gain, the best other state lies 1.9 meV per Fe higher. The list leaves out further states, from +71 up.", "The electrons with a U may settle in several states, and this is the lowest that a search found in this cell.", "The ground state's Fermi level lies about 0.3 eV below a gap of about 2.1 eV, with 1 hole between them for every 12 atoms. It is a half-metal, with its gap in the minority spin. The polarisation's average reaches an edge of that gap, so the polarisation isn't a half-metal's 100% in the other spin, and the crystal may only be near one.", "The crystal comes out as a metal with its U, which suits insulators: a U favours moments, and an order of charges or orbitals that would open a gap can be missed."]}}